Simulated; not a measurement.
{"formula": "FeTiF6", "space_group": "C2", "property": "phonon spectrum", "method": {"name": "harmonic phonons by finite displacements in r²SCAN+U", "program": "Our DFT code for the forces and phonopy 4.13 for the dynamical matrices, with our own scripts for the force constants, their interpolation and the sums", "known_error": "In our tests of r²SCAN, 11 of 136 crystals with a measured structure had an imaginary mode, and in 7 crystals whose lowest mode was at 20i to 73i cm⁻¹, VASP's lay within 9 cm⁻¹ of it. Those tests had phonopy's usual interpolation, and not this one, which hasn't been tested against measurement. It's least sure for the softest sound waves, which it can make too stiff or too soft, above all in layers, chains or molecules."}, "notes": ["The force constants are from frozen waves at 8 distinct wavevectors, on a superlattice that is at least 9 Å across.", "Its magnetic state has less symmetry than its space group, as has any distortion that comes with it, which can split modes, and where it makes two kinds of one named point, the softer is listed.", "The LO–TO splitting is from Born charges and ε∞ found by perturbation theory in our DFT code with PBEsol+U, on the crystal as relaxed in PBEsol+U, with a U of 3.5 eV on Fe, so the longitudinal modes and the highest frequency are less sure than the rest.", "The optical frequencies at Γ are without the shift of the longitudinal modes.", "The zone's boundary is listed only where a wave doubles the cell.", "A negative frequency is an imaginary one.", "Wavevectors q are in the reciprocal axes of the conventional cell. After ≡ comes the shortest equivalent one.", "The remaining notes are on the crystal's structure and ground state.", "In our tests on five chlorides and bromides, the gap in r²SCAN with a U was up to 1.5 eV too narrow. We have tested no fluoride, whose gap may be several eV too narrow.", "r²SCAN+U can choose the wrong magnetic order, or give one to a crystal that really has none.", "With a U, an order of the d orbitals can distort a crystal far more than it really does."], "caution": "Some of these results are doubtful; see the notes after them.", "structure": {"cell": {"a": 4.969, "b": 8.768, "c": 9.358, "beta": 90.26}, "sites": [["Fe", "2a", 0, 0, 0], ["Fe", "2b", 0, 0.3401, 0.5], ["Ti", "4c", 0.008, 0.6717, 0.2507], ["F", "4c", 0.1211, 0.5123, 0.6328], ["F", "4c", 0.1411, 0.8278, 0.135], ["F", "4c", 0.1641, 0.8128, 0.6327], ["F", "4c", 0.1836, 0.1828, 0.6314], ["F", "4c", 0.1865, 0.5256, 0.1341], ["F", "4c", 0.2062, 0.1552, 0.1328]], "relaxed_in": "r²SCAN+U (U = 2.5 eV on Fe and 1.4 eV on Ti)", "starting_structure": "a calculated one from the Alexandria database"}, "values": {"has_imaginary_modes": true, "most_imaginary_frequency_cm-1": -351, "most_imaginary_at": "Γ", "highest_frequency_cm-1": 704, "optical_frequencies_at_gamma_cm-1": [-351, 93, 95, 99, 116, 132, 141, 147, 154, 165, 166, 174, 183, 194, 198, 203, 206, 210, 219, 230, 243, 254, 287, 290, 299, 304, 307, 314, 317, 324, 326, 345, 346, 355, 448, 470, 482, 503, 511, 521, 530, 551, 622, 623, 703], "highest_longitudinal_frequency_at_gamma_cm-1": 704, "frequencies_at_zone_boundary_cm-1": {"q = (0, 0, 1/2)": [-350, 55, 57, 58, 66, 82, 84, 123, 125, 128, 146, 166, 167, 179, 181, 185, 185, 189, 199, 205, 219, 222, 231, 273, 275, 283, 294, 294, 300, 301, 309, 325, 327, 339, 339, 350, 352, 450, 472, 478, 513, 516, 517, 525, 622, 623, 704, 704], "q = (1/2, 1/2, 0)": [-270, 57, 78, 85, 90, 110, 115, 128, 134, 138, 141, 142, 149, 151, 167, 179, 184, 190, 195, 209, 220, 225, 235, 245, 265, 268, 282, 289, 299, 304, 313, 316, 333, 348, 357, 363, 376, 465, 477, 503, 513, 544, 556, 567, 575, 610, 620, 673], "q = (1/2, 1/2, 1/2)": [-265, 75, 76, 95, 97, 106, 112, 125, 128, 134, 140, 149, 151, 161, 168, 178, 186, 188, 195, 208, 213, 221, 231, 241, 248, 273, 289, 290, 296, 303, 315, 327, 336, 348, 354, 359, 381, 466, 489, 494, 515, 539, 551, 555, 610, 615, 636, 639], "q = (1, 0, 0) ≡ (0, 1, 0)": [-203, 52, 76, 89, 96, 110, 115, 116, 133, 140, 140, 143, 147, 148, 161, 180, 183, 183, 203, 211, 217, 220, 250, 261, 262, 275, 286, 290, 303, 308, 312, 321, 337, 347, 355, 360, 391, 461, 478, 498, 516, 540, 557, 559, 579, 614, 620, 675], "q = (1, 0, 1/2) ≡ (0, 1, 1/2)": [-173, 76, 77, 91, 96, 104, 115, 128, 128, 136, 136, 146, 147, 161, 162, 176, 187, 189, 208, 208, 212, 222, 226, 243, 275, 275, 287, 293, 295, 302, 314, 332, 335, 348, 348, 367, 409, 472, 484, 501, 512, 537, 538, 554, 614, 615, 634, 640]}, "dispersion_cm-1": {"(ζ, 0, 0)": {"ζ = 0": [-337, 0, 0, 0, 93, 95, 99, 117, 132, 141, 147, 155, 166, 173, 183, 186, 194, 200, 203, 206, 210, 219, 240, 243, 254, 289, 290, 299, 304, 307, 314, 320, 324, 344, 345, 355, 361, 448, 471, 482, 506, 511, 530, 551, 621, 622, 666, 703], "ζ = 1/2*": [-238, 74, 79, 84, 88, 100, 110, 128, 135, 137, 141, 142, 147, 157, 162, 176, 183, 194, 204, 209, 213, 218, 233, 251, 255, 270, 286, 295, 297, 299, 305, 320, 336, 344, 357, 364, 393, 465, 483, 490, 511, 532, 543, 562, 603, 619, 622, 656], "ζ = 1": [-203, 52, 76, 89, 96, 110, 115, 116, 133, 140, 140, 143, 147, 148, 161, 180, 183, 183, 203, 211, 217, 220, 250, 261, 262, 275, 286, 290, 303, 308, 312, 321, 337, 347, 355, 360, 391, 461, 478, 498, 516, 540, 557, 559, 579, 614, 620, 675]}, "(0, ζ, 0)": {"ζ = 0": [-350, 0, 0, 0, 94, 95, 101, 116, 131, 142, 147, 154, 165, 170, 174, 193, 194, 198, 203, 208, 219, 221, 230, 243, 254, 287, 290, 302, 307, 312, 315, 317, 325, 326, 346, 353, 355, 452, 470, 483, 503, 518, 521, 551, 621, 623, 683, 703], "ζ = 1/2*": [-245, 33, 61, 67, 93, 94, 105, 111, 133, 136, 145, 156, 161, 163, 174, 176, 187, 189, 203, 205, 215, 225, 240, 246, 256, 278, 291, 296, 299, 301, 309, 325, 333, 338, 353, 360, 375, 457, 466, 497, 509, 523, 526, 543, 621, 622, 656, 679], "ζ = 1": [-203, 52, 76, 89, 96, 110, 115, 116, 133, 140, 140, 143, 147, 148, 161, 180, 183, 183, 203, 211, 217, 220, 250, 261, 262, 275, 286, 290, 303, 308, 312, 321, 337, 347, 355, 360, 391, 461, 478, 498, 516, 540, 557, 559, 579, 614, 620, 675]}, "(0, 0, ζ)": {"ζ = 0": [-350, 0, 0, 0, 93, 95, 99, 116, 131, 141, 147, 155, 165, 166, 183, 183, 194, 199, 203, 206, 210, 230, 243, 254, 265, 287, 290, 299, 304, 307, 314, 317, 324, 326, 345, 352, 357, 448, 475, 482, 504, 511, 521, 530, 622, 623, 703, 704], "ζ = 1/4*": [-350, 30, 32, 44, 78, 85, 111, 114, 122, 138, 148, 156, 170, 173, 178, 184, 192, 194, 201, 206, 213, 229, 234, 265, 270, 285, 293, 296, 301, 309, 310, 317, 326, 334, 342, 351, 355, 449, 474, 480, 508, 513, 520, 528, 622, 623, 704, 704], "ζ = 1/2": [-350, 55, 57, 58, 66, 82, 84, 123, 125, 128, 146, 166, 167, 179, 181, 185, 185, 189, 199, 205, 219, 222, 231, 273, 275, 283, 294, 294, 300, 301, 309, 325, 327, 339, 339, 350, 352, 450, 472, 478, 513, 516, 517, 525, 622, 623, 704, 704]}}, "density_of_states": {"bin_width_cm-1": 40, "percent_of_modes": [0, 5, 8, 13, 11, 10, 6, 12, 8, 3, 0, 4, 4, 6, 1, 5, 2, 0], "percent_imaginary": 2.1}, "mean_frequency_cm-1": null, "zero_point_energy_meV_per_atom": null, "vibrational_entropy_J_per_K_mol_atoms": null, "isochoric_heat_capacity_J_per_K_mol_atoms": null}, "ground_state": {"method": "r²SCAN+U", "program": "our DFT code", "energy_above_hull_meV_per_atom": 9, "magnetic_order": "antiferromagnetic"}, "notes_on_the_results": {"notes": ["For the interpolation, each force constant, apart from the dipoles' part, which is summed by Ewald's method, is shared among its pair's periodic images, with weights that fall as the seventh power of their distance, and the shares are then adjusted to meet Born and Huang's conditions of rotational invariance and zero stress. That leaves the modes at the superlattice's own wavevectors as they were calculated.", "There are imaginary modes at 8 of the 8 wavevectors that were calculated. The lowest calculated mode is 351i cm⁻¹ at Γ. It has 93% of its kinetic energy on F. F moves furthest. So the crystal, as calculated, would distort at 0 K.", "The sums over the modes don't count as values, since they need every mode to be real. With every imaginary mode, which is 2.1% of all, taken as a real one of the same size, the sums over the zone give a mean frequency of 292 cm⁻¹, a zero-point energy of 54.3 meV per atom, and at 298 K an entropy of 23.3 and a heat capacity of 20.6 J/(K·mol of atoms). The lowest gap in the spectrum runs from 409 to 448 cm⁻¹.", "The forces are those of its calculated antiferromagnetic order at 0 K.", "Its d or f orbitals are ordered, and how its modes split depends on which of their states the search found.", "The dispersion's lines are in the reciprocal axes of the conventional cell, and run from Γ up to the wave that doubles the primitive cell. A point with * is interpolated, which is least sure for the lowest branches, and can make a real mode imaginary, or an imaginary one real. At ζ = 0 the longitudinal modes have their shift for that direction. On a superlattice under 10 Å across, a low mode with * can be off by half or more, as one was in our test of HfVGe. The moments make some equivalent directions unlike. Each line is only one of those, and its indices don't say which.", "The remaining notes are on the crystal's structure and ground state.", "The crystal's relaxation began in space group P-31c with 16 atoms in the primitive cell, and didn't keep that symmetry.", "The crystal lies 9 meV per atom above another structure of this formula, one from our own calculations in space group P-1."]}, "run_times": {"this_property": ["Our DFT code, r²SCAN+U single point, 433 runs (spin-polarised): from 84 s (32 atoms, 72 k-points) to 21 min (64 atoms, 36 k-points) on 16 vCPUs, summing to 56 h.", "Our DFT code, PBEsol+U single point, 2 runs (32 atoms, 24 k-points, spin-polarised): 27 to 55 s each on 16 vCPUs (Intel Xeon).", "Our DFT code, PBEsol+U search for the lowest filling of the orbitals (32 atoms, 8 k-points, spin-polarised, light settings): 5.4 min on 4 vCPUs (Intel Xeon).", "Our DFT code, PBEsol+U relaxation, 2 runs (32 atoms, spin-polarised): 61 s (90 k-points, 2 steps) and 3.1 min (24 k-points, 20 steps) on 16 vCPUs.", "Our DFT code, PBEsol+U single point with band energies, 2 runs (32 atoms, 90 k-points, spin-polarised): 68 s (bands at 30 k-points) and 2.8 min (bands at 70 k-points) on 16 vCPUs (Intel Xeon).", "Our DFT code, PBEsol+U DFPT permittivity and Born charges with their ground state (32 atoms, 48 k-points, 64-point k-mesh for the field's response in a reduced basis, spin-polarised): 14 min on 16 vCPUs (Intel Xeon).", "phonopy, phonon spectrum and thermal properties from given force constants (16 atoms): 9 s on 4 vCPUs (AMD EPYC).", "phonopy, phonon spectrum and thermal properties from given force constants (16 atoms): 79 s on 1 vCPU (Intel Xeon).", "phonopy, phonon density of states from given force constants (16 atoms): 29 s on 1 vCPU (Intel Xeon).", "phonopy, phonon dispersion from given force constants (16 atoms): 1 s on 1 vCPU (Intel Xeon).", "Together these used 908 vCPU-hours."]}}